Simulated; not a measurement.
{"material": "amorphous B₅₂Si₄₈ oxynitride with 41% N", "family": "silicate glasses and oxynitrides", "design": {"base": "Si", "second": "B", "second_percent": 52, "third": null, "third_percent": 0, "fourth": null, "fourth_percent": 0, "nitrogen": 41}, "nominal_atomic_percent": {"B": 21.28, "N": 24.22, "O": 34.86, "Si": 19.64}, "method": "One cell of this glass, which learned potentials quenched from the melt and DFT then relaxed. One cell's values scatter about the glass's. Springs kept the hot anions from pairing. So fast a quench leaves more disorder than a real glass has, and the composition may really crystallise or unmix. VASP then calculated the cells in r²SCAN+rVV10 at one k-point, without spin. A cell counts as relaxed if no force is over 0.15 eV/Å. A learned potential proposes how the ions follow a strain or a field, and directions in which it slides are pinned. That can leave one cell's modulus a fifth too high. The moduli are Voigt's averages, an upper bound. Neighbours are counted within 1.32 times the cation's usual distance to its three nearest anions, and their means are over the cations. The mean bond length averages each kind of bond's median. The formation energy is from the elements' crystals and molecules, whose runs had their own cutoff and k-meshes, with no correction. The electrons' responses are plain r²SCAN's. The spectrum is of independent electrons on a finer mesh, with the empty bands raised by HSE06's shift. Tauc's line is fitted where α is 30,000 to 200,000 per cm, and no gap is given where it ends well below the cells' lowest transitions. The index is at 633 nm, from ε∞ in a finite field, with that spectrum's dispersion.", "check_against_measurements": {"summary": "Against measurements on dense films and bulk glasses of oxides and oxynitrides, this method's mean error, and its root-mean-square error in a change, were: density 1% low and 5% (45 cases); Young's modulus 18% low and 21% (29 cases); index 1% high and 3% (34 cases); dielectric constant κ 3% low and 37% (76 cases); Tauc gap 13% low and 23% (31 cases, and 1 with no value). Over amorphous materials of all sorts, they were 1% high and 2% for 50 bond lengths, and 1% high and 13% for 53 coordination numbers. No formation energy or thermal conductivity was compared.", "properties": {"density": {"bar": "met", "least_change_taken_as_resolved": "12%"}, "Young's modulus": {"bar": "missed, with an error in a change of 21% (23% among films), against a bar of 11% and 64% for predicting no change", "least_change_taken_as_resolved": "26%"}, "refractive index": {"bar": "missed, with an error in a change of 4.1% among films, against a bar of 3.5% and 19% for predicting no change", "least_change_taken_as_resolved": "7%"}, "dielectric constant κ": {"bar": "missed, with an error in a change of 37% (45% among films), against a bar of 15% and 90% for predicting no change", "least_change_taken_as_resolved": "57%"}, "Tauc gap": {"bar": "missed, with an error in a change of 23%, against a bar of 9% and 39% for predicting no change", "least_change_taken_as_resolved": "26%"}, "mean bond length": {"bar": "missed, with an error in a change of 2.7% among films, against a bar of 2% and 22% for predicting no change", "least_change_taken_as_resolved": "4%"}, "mean coordination number": {"bar": "missed, with an error in a change of 13% (15% among films), against a bar of 10% and 69% for predicting no change", "least_change_taken_as_resolved": "17%"}}}, "caution": "Some of these results are doubtful; see the notes after them.", "atoms_in_the_cell": {"B": 20, "N": 24, "O": 34, "Si": 20}, "density_g_per_cm3": 2.27, "youngs_modulus_gpa": 94.312, "mean_coordination": 3.4, "mean_bond_length_angstrom": 1.563, "formation_energy_ev_per_atom": -1.937, "static_dielectric_constant": 4.743, "refractive_index": 1.664, "tauc_gap_ev": 5.234, "bulk_modulus_gpa": 58.039, "shear_modulus_gpa": 38.364, "electronic_dielectric_constant": 2.712, "hse06_gap_between_levels_at_gamma_ev": 5.264, "failures": [], "structure_from_the_learned_potential": {"cubic_cell_side_angstrom": 10.663, "positions_angstrom": {"B": [[1.092, 7.961, 6.135], [7.99, 8.022, 0.907], [10.543, 3.323, 3.319], [1.101, 4.917, 1.927], [6.848, 4.989, 7.713], [7.319, 3.545, 9.636], [1.833, 10.054, 7.24], [2.929, 5.145, 7.345], [4.305, 5.416, 10.569], [9.379, 2.389, 9.821], [1.924, 8.225, 8.658], [1.631, 10.368, 0.817], [4.569, 4.122, 3.404], [6.712, 8.708, 3.258], [10.169, 0.983, 0.237], [5.87, 7.262, 0.219], [4.772, 10.153, 3.99], [4.347, 10.194, 6.372], [7.714, 2.181, 1.01], [0.947, 1.098, 8.785]], "N": [[1.087, 7.54, 9.634], [9.414, 8.305, 0.718], [3.197, 10.581, 7.164], [6.931, 3.207, 0.313], [7.757, 5.996, 8.202], [0.277, 10.632, 0.982], [7.213, 7.657, 10.435], [2.161, 5.111, 6.095], [8.741, 3.534, 9.238], [1.933, 5.17, 8.464], [0.574, 3.601, 4.55], [5.568, 5.841, 0.424], [7.401, 7.832, 2.274], [8.877, 1.677, 0.349], [10.59, 1.619, 9.648], [1.588, 8.573, 7.254], [6.386, 4.009, 8.667], [1.622, 5.668, 3.113], [4.421, 0.834, 3.742], [3.295, 3.513, 3.866], [2.817, 9.91, 0.785], [0.673, 0.186, 7.67], [0.69, 7.473, 5.032], [8.292, 0.302, 7.729]], "O": [[4.961, 8.266, 0.268], [9.588, 9.72, 5.723], [7.623, 5.127, 2.037], [6.527, 4.854, 6.434], [9.385, 9.864, 3.038], [9.487, 2.486, 3.308], [9.769, 5.951, 9.946], [5.126, 3.888, 2.195], [5.578, 0.016, 6.886], [9.987, 1.533, 5.905], [7.257, 3.323, 4.464], [1.949, 1.436, 5.038], [7.411, 8.872, 4.465], [0.327, 3.8, 2.112], [2.229, 1.214, 9.258], [0.798, 8.314, 2.462], [10.082, 5.085, 7.371], [3.16, 8.607, 9.045], [4.112, 4.105, 10.147], [4.215, 4.827, 7.561], [4.589, 10.62, 9.571], [1.254, 5.279, 0.628], [5.189, 4.973, 4.274], [4.359, 2.247, 8.222], [7.869, 0.738, 4.526], [1.028, 2.965, 7.126], [7.605, 6.03, 4.429], [9.733, 6.465, 3.014], [4.374, 9.522, 5.196], [9.214, 8.174, 8.718], [5.539, 9.369, 3.099], [6.733, 8.588, 7.887], [7.272, 1.822, 2.251], [3.351, 6.336, 10.387]], "Si": [[4.725, 3.735, 8.682], [3.274, 1.843, 4.18], [3.652, 0.847, 8.566], [2.002, 4.589, 4.437], [9.142, 5.111, 8.703], [9.728, 0.226, 6.887], [1.832, 6.0, 9.968], [3.898, 9.319, 10.344], [8.124, 6.397, 2.945], [6.327, 4.519, 1.254], [8.614, 9.96, 4.452], [7.684, 7.599, 8.771], [6.69, 4.782, 4.865], [10.09, 7.573, 9.954], [6.956, 10.131, 7.466], [0.565, 7.017, 3.457], [7.964, 2.104, 3.677], [0.691, 2.312, 5.666], [10.28, 9.249, 1.858], [0.927, 4.591, 7.229]]}}, "structure_relaxed_by_dft": {"cubic_cell_side_angstrom": 10.665, "positions_angstrom": {"B": [[1.06, 7.962, 6.144], [7.995, 8.009, 0.898], [10.553, 3.316, 3.324], [1.111, 4.916, 1.933], [6.84, 4.983, 7.71], [7.32, 3.55, 9.645], [1.829, 10.073, 7.228], [2.936, 5.165, 7.35], [4.305, 5.421, 10.579], [9.385, 2.388, 9.812], [1.922, 8.237, 8.656], [1.657, 10.379, 0.816], [4.565, 4.108, 3.406], [6.718, 8.699, 3.254], [10.179, 0.988, 0.231], [5.872, 7.257, 0.224], [4.771, 10.138, 3.99], [4.344, 10.185, 6.372], [7.724, 2.175, 1.01], [0.952, 1.107, 8.778]], "N": [[1.085, 7.553, 9.632], [9.422, 8.3, 0.715], [3.198, 10.588, 7.155], [6.939, 3.202, 0.317], [7.749, 5.994, 8.197], [0.294, 10.635, 0.974], [7.215, 7.647, 10.432], [2.17, 5.127, 6.097], [8.738, 3.531, 9.233], [1.926, 5.198, 8.461], [0.569, 3.613, 4.56], [5.561, 5.841, 0.453], [7.41, 7.825, 2.274], [8.877, 1.664, 0.339], [10.602, 1.63, 9.645], [1.583, 8.587, 7.249], [6.384, 4.015, 8.68], [1.628, 5.669, 3.118], [4.394, 0.811, 3.743], [3.293, 3.5, 3.875], [2.848, 9.921, 0.822], [0.672, 0.203, 7.658], [0.647, 7.457, 5.047], [8.293, 0.297, 7.742]], "O": [[4.965, 8.267, 0.256], [9.605, 9.742, 5.715], [7.624, 5.12, 2.044], [6.528, 4.823, 6.433], [9.386, 9.875, 3.025], [9.495, 2.478, 3.31], [9.773, 5.949, 9.929], [5.127, 3.872, 2.199], [5.58, 0.009, 6.875], [9.958, 1.566, 5.927], [7.267, 3.331, 4.451], [1.911, 1.431, 5.028], [7.421, 8.871, 4.462], [0.359, 3.779, 2.115], [2.234, 1.2, 9.262], [0.8, 8.319, 2.478], [10.079, 5.073, 7.356], [3.15, 8.637, 9.054], [4.113, 4.108, 10.147], [4.221, 4.851, 7.579], [4.596, 10.629, 9.569], [1.247, 5.301, 0.637], [5.184, 4.966, 4.274], [4.348, 2.257, 8.21], [7.872, 0.737, 4.528], [1.046, 2.972, 7.127], [7.605, 6.035, 4.434], [9.746, 6.442, 3.003], [4.381, 9.506, 5.197], [9.209, 8.172, 8.712], [5.542, 9.358, 3.1], [6.72, 8.591, 7.896], [7.28, 1.81, 2.252], [3.35, 6.343, 10.385]], "Si": [[4.725, 3.739, 8.683], [3.255, 1.827, 4.188], [3.657, 0.848, 8.559], [2.007, 4.594, 4.446], [9.14, 5.105, 8.69], [9.723, 0.236, 6.892], [1.828, 6.01, 9.973], [3.904, 9.332, 10.354], [8.134, 6.392, 2.948], [6.326, 4.507, 1.258], [8.62, 9.961, 4.447], [7.679, 7.593, 8.766], [6.687, 4.783, 4.866], [10.091, 7.575, 9.947], [6.949, 10.139, 7.485], [0.567, 7.015, 3.463], [7.969, 2.101, 3.676], [0.672, 2.321, 5.673], [10.29, 9.252, 1.85], [0.934, 4.602, 7.224]]}}, "notes_on_the_results": {"known_limit": "Over the 6 cells of amorphous B₅₂Si₄₈ oxynitride with 41% N, 17 of the 126 B atoms have only two neighbours. The learned potential's fast quench often leaves such atoms, so boron's coordination here, and the properties that depend on it, needn't be a real glass's."}, "run_times": ["melt and quench on the learned potential PET-MAD-S 1.6 (with VASP's single points, to correct its pressure), 6 runs (98 to 100 atoms): 7,030 to 7,674 s each on 4 vCPUs (AMD EPYC).", "r²SCAN+rVV10 relaxation in VASP, 6 runs (98 to 100 atoms): 192 to 455 s each on 16 vCPUs (AMD EPYC, Intel Xeon).", "r²SCAN response to a field in VASP, 4 runs (98 to 100 atoms): 442 to 980 s each on 16 vCPUs (AMD EPYC, Intel Xeon).", "r²SCAN+rVV10 force constants in VASP, 4 runs (98 to 100 atoms): 464 to 616 s each on 16 vCPUs (AMD EPYC).", "r²SCAN+rVV10 elastic constants in VASP, 6 runs (98 to 100 atoms): 476 to 1,216 s each on 16 vCPUs (AMD EPYC, Intel Xeon).", "HSE06 levels in VASP, 4 runs (98 to 100 atoms): 79 to 143 s each on 16 vCPUs (AMD EPYC, Intel Xeon).", "r²SCAN optical spectrum in VASP, 4 runs (98 to 100 atoms): 254 to 568 s each on 16 vCPUs (AMD EPYC, Intel Xeon)."]}